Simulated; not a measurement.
{"material": "amorphous SiO₂/largely crystalline HfO₂ with an oxide layer of 75% Ta and 25% In", "family": "dipole layers between amorphous silica and largely crystalline hafnia", "design": {"dopant": "In", "codopant": "Ta", "share": 75}, "added_cations_1e14_per_cm2": {"In": 1.81, "Ta": 5.44}, "method": "Learned potentials made this structure. NEP89 quenched the two films, and PET-MAD relaxed them, and then, with every mass set to 25 u, melted the middle of the stack at 5000 K, held it at 3200 K for 4.5 ps, cooled it to 1400 K in 9 ps and then to 100 K, and relaxed it. r²SCAN at 500 eV (PAW, Γ point, dipole correction) then relaxed it for up to 12 steps, towards 0.12 eV/Å. Atoms tagged 0 stayed where the potentials put them, and those tagged 2 moved as one body. The undoped stacks' and crystalline oxides' values were calculated beforehand in the DFT code, with the same PAW files. A threshold shift is the vacuum step of a blank, which is the same stack with a layer of HfO₂, less this stack's.", "check_against_measurements": "This method missed its check: for six elements, differences between mean shifts were 0.32 V off, where 0.25 was allowed and predicting no change gives 0.44. That supports a large change's direction, and not its size. The other quantities are unchecked. No measured shift was compared for In.", "limits": "There is no silicon channel, gate metal or fixed charge, and the layer was put at the interface by hand. The potentials have no explicit long-range electrostatics. PET-MAD's energies favour large dipoles more than r²SCAN's do, so it probably exaggerates differences between layers. The slab's free faces can set its gap. The melt's height is fixed by an assumed volume for each oxide, which the added thickness mostly repeats.", "note": "This is one small glass. Its step scatters from glass to glass by 0.6 to 1.2 V, depending on the layer, so only the mean of many is a prediction. A state's shares are as the DFT code divides it among the atoms, and another division would give other shares.", "zero_of_the_shifts": "The blank only adds HfO₂ to HfO₂, which should shift nothing, yet its vacuum step lies 0.26 ± 0.05 V from that of the stack with no layer, for an unknown cause. So the zero of these shifts is unsure by about that much, and those from the blank were mostly more negative than the measured ones. This layer's mean shift is negative from the blank and positive from the stack with no layer, so the calculation doesn't show which way it moves a threshold.", "threshold_shift_of_all_cells_V": {"mean": -0.148, "standard_error": 0.063, "cells": 125, "mean_from_the_stack_with_no_layer": 0.108}, "r2SCAN": {"vacuum_step_hafnia_less_silica_eV": -0.078, "slab_gap_eV": 1.604, "highest_filled_state_shares": {"O": 0.95, "Si": 0.0, "Hf": 0.05, "Ta": 0.0, "In": 0.0}, "lowest_empty_state_shares": {"O": 0.48, "Si": 0.03, "Hf": 0.0, "Ta": 0.02, "In": 0.47}, "threshold_shift_V": -1.514, "largest_force_left_eV_per_angstrom": 0.229, "dopants": {"In": {"effective_coordination_number": 4.11, "oxygen_bond_angstrom": 2.076, "share_of_its_oxygens_on_Si": 0.5, "share_of_its_oxygens_on_Hf": 0.12}, "Ta": {"effective_coordination_number": 5.19, "oxygen_bond_angstrom": 1.952, "share_of_its_oxygens_on_Si": 0.27, "share_of_its_oxygens_on_Hf": 0.5}}, "Si_O_Si_bridges": 42, "oxygens_on_one_Si": 11, "O_O_bonds": 0}, "structure_from_the_learned_potentials": {"cell_angstrom": [10.5, 10.5, 29.0], "elements": "O O O Si O Si O Si O O O Si Si O Si O Si O O Si O O O Si Si O O O Si Si O Si O Si O Si O Si O Si O O Si O Si O O O O Si O O O O O O O O O O Si O Si O Si O O O O O Si O O O O O Hf O Hf Hf Hf Hf O O O O Hf O O Hf O O Hf O O Hf O O Hf O O O Hf O O O O Hf O Hf Hf O O O Hf O Hf O Hf O Hf O O Hf O O O O O O O O O O Hf Hf O Hf O Hf O O Hf O O O Ta O O Ta O O O O In Ta In O O O O O O Ta O O Ta O O Ta", "tags": "00010110010111000001011011011100011010101001101101001010110000110101000111112111221121212222221222112111212122122211121211122221211211212212211211111111111111111111111111", "positions_angstrom": [[5.747, 2.725, 7.348], [1.735, 3.892, 5.379], [0.318, 4.396, 7.526], [6.282, 3.031, 8.835], [6.294, 5.914, 7.208], [4.685, 3.574, 11.238], [9.636, 5.158, 9.957], [0.259, 4.372, 5.898], [9.318, 0.576, 5.118], [9.612, 7.761, 12.331], [5.131, 6.697, 5.112], [9.781, 1.341, 11.28], [0.075, 5.354, 8.788], [1.374, 4.205, 13.356], [8.843, 1.992, 5.778], [10.344, 5.91, 5.495], [7.461, 5.685, 8.31], [9.013, 8.357, 5.758], [1.593, 8.544, 7.482], [6.765, 7.914, 10.452], [6.5, 4.325, 5.157], [5.549, 8.742, 9.657], [0.523, 2.294, 11.713], [5.953, 2.95, 5.759], [1.448, 8.041, 9.006], [1.522, 9.133, 13.725], [3.918, 0.04, 8.344], [0.402, 8.609, 10.105], [1.242, 8.126, 15.037], [4.268, 8.951, 8.714], [9.634, 3.344, 5.288], [9.035, 6.769, 5.96], [1.346, 0.962, 8.15], [1.829, 2.92, 12.474], [5.657, 2.458, 11.905], [6.416, 5.857, 5.579], [9.96, 10.298, 11.805], [2.049, 9.017, 5.999], [6.777, 1.726, 9.649], [10.226, 0.905, 8.181], [7.016, 6.552, 9.603], [4.352, 7.884, 7.451], [3.193, 3.701, 6.107], [1.272, 6.445, 8.84], [9.597, 8.84, 11.162], [0.735, 9.336, 5.142], [2.911, 8.516, 9.696], [2.394, 1.707, 13.4], [9.304, 1.963, 7.347], [6.805, 1.47, 11.283], [8.743, 6.346, 7.532], [9.842, 10.011, 7.454], [6.297, 5.498, 14.45], [4.4, 3.028, 5.194], [8.186, 8.741, 10.359], [3.531, 5.275, 6.588], [4.994, 3.624, 9.638], [3.082, 3.312, 11.481], [7.236, 1.981, 5.443], [2.794, 10.474, 6.106], [9.833, 9.723, 5.854], [7.792, 6.409, 5.004], [2.104, 5.018, 14.586], [8.334, 1.895, 11.753], [3.943, 6.858, 6.214], [9.781, 1.138, 9.682], [7.516, 4.09, 8.627], [9.016, 0.528, 19.876], [2.828, 7.73, 5.401], [3.059, 2.506, 7.23], [2.815, 0.906, 7.459], [6.444, 10.489, 11.7], [4.357, 5.46, 16.824], [9.258, 3.136, 15.503], [8.777, 5.421, 14.167], [10.149, 8.067, 15.218], [0.486, 5.62, 23.566], [3.934, 7.92, 18.256], [8.723, 7.384, 14.083], [2.215, 8.93, 18.446], [2.236, 8.285, 22.461], [7.484, 5.621, 23.566], [10.437, 2.12, 17.868], [3.662, 10.389, 18.845], [7.486, 6.874, 21.982], [5.987, 10.138, 16.676], [9.235, 8.284, 22.464], [5.774, 8.232, 20.349], [7.483, 4.15, 22.178], [5.732, 3.034, 22.468], [0.484, 9.4, 22.178], [9.233, 4.473, 23.993], [7.486, 0.369, 23.572], [7.483, 1.623, 21.99], [9.575, 10.059, 16.964], [0.485, 0.368, 23.572], [5.739, 9.722, 23.993], [2.235, 4.471, 23.995], [2.918, 4.298, 17.748], [2.27, 7.806, 20.226], [7.487, 9.402, 22.174], [0.923, 10.354, 19.22], [7.422, 6.72, 19.809], [5.714, 2.844, 20.387], [5.73, 1.666, 23.944], [8.05, 0.844, 15.607], [2.233, 6.914, 23.933], [0.306, 1.745, 19.826], [5.734, 6.916, 23.935], [3.983, 5.621, 23.564], [4.148, 1.683, 19.786], [3.981, 4.148, 22.175], [9.233, 9.72, 23.996], [9.236, 1.664, 23.944], [5.696, 1.767, 16.622], [1.213, 5.079, 18.562], [5.517, 9.272, 18.634], [2.232, 1.661, 23.946], [9.573, 9.383, 18.951], [5.732, 4.475, 23.99], [4.273, 6.612, 19.909], [7.656, 9.101, 18.246], [3.524, 4.926, 19.504], [2.232, 3.031, 22.47], [0.484, 6.873, 21.98], [3.985, 6.874, 21.98], [2.237, 9.719, 23.991], [5.091, 7.585, 14.766], [9.237, 6.914, 23.938], [3.66, 5.088, 14.086], [6.203, 7.103, 18.071], [0.484, 1.621, 21.988], [2.229, 2.428, 20.164], [6.319, 7.611, 12.022], [9.233, 3.033, 22.469], [0.342, 6.371, 19.7], [3.982, 1.622, 21.988], [5.737, 8.285, 22.461], [9.163, 8.06, 20.378], [3.987, 0.368, 23.571], [3.989, 9.401, 22.177], [0.415, 7.869, 18.33], [7.468, 1.928, 19.812], [0.485, 4.148, 22.178], [7.174, 2.175, 17.864], [0.843, 0.959, 15.341], [7.799, 9.526, 16.252], [7.65, 9.214, 14.214], [7.61, 7.58, 15.955], [2.559, 0.316, 14.658], [6.31, 2.89, 15.142], [5.207, 4.98, 11.826], [1.689, 6.598, 14.744], [9.231, 2.946, 20.37], [2.64, 8.852, 12.001], [7.71, 4.208, 15.196], [5.842, 9.361, 13.287], [5.946, 0.469, 19.634], [3.861, 9.986, 13.267], [7.245, 5.046, 16.758], [1.991, 4.206, 15.944], [9.031, 5.661, 19.473], [5.954, 5.595, 20.277], [5.863, 6.438, 16.296], [4.204, 2.585, 17.885], [3.551, 7.139, 12.277], [4.865, 6.206, 13.226], [2.063, 9.038, 16.145], [3.882, 0.931, 15.704], [9.805, 1.484, 16.252]]}, "structure_after_r2SCAN": {"cell_angstrom": [10.5, 10.5, 29.0], "elements": "O O O Si O Si O Si O O O Si Si O Si O Si O O Si O O O Si Si O O O Si Si O Si O Si O Si O Si O Si O O Si O Si O O O O Si O O O O O O O O O O Si O Si O Si O O O O O Si O O O O O Hf O Hf Hf Hf Hf O O O O Hf O O Hf O O Hf O O Hf O O Hf O O O Hf O O O O Hf O Hf Hf O O O Hf O Hf O Hf O Hf O O Hf O O O O O O O O O O Hf Hf O Hf O Hf O O Hf O O O Ta O O Ta O O O O In Ta In O O O O O O Ta O O Ta O O Ta", "tags": "00010110010111000001011011011100011010101001101101001010110000110101000111112111221121212222221222112111212122122211121211122221211211212212211211111111111111111111111111", "positions_angstrom": [[5.747, 2.725, 7.348], [1.735, 3.892, 5.379], [0.318, 4.396, 7.526], [6.311, 3.001, 8.827], [6.294, 5.914, 7.208], [4.703, 3.51, 11.169], [9.629, 5.114, 9.957], [0.259, 4.372, 5.898], [9.318, 0.576, 5.118], [9.82, 7.673, 12.099], [5.131, 6.697, 5.112], [9.793, 1.349, 11.281], [0.086, 5.334, 8.809], [1.472, 4.105, 13.333], [8.843, 1.992, 5.778], [10.344, 5.91, 5.495], [7.461, 5.685, 8.31], [9.013, 8.357, 5.758], [1.593, 8.544, 7.482], [6.814, 7.959, 10.385], [6.5, 4.325, 5.157], [5.593, 8.782, 9.6], [0.567, 2.264, 11.684], [5.953, 2.95, 5.759], [1.465, 8.045, 8.992], [1.581, 9.12, 13.496], [3.918, 0.04, 8.344], [0.417, 8.738, 9.974], [1.346, 8.129, 14.814], [4.288, 8.956, 8.696], [9.634, 3.344, 5.288], [9.035, 6.769, 5.96], [1.346, 0.962, 8.15], [1.915, 2.85, 12.411], [5.616, 2.344, 11.828], [6.416, 5.857, 5.579], [9.94, 10.303, 11.785], [2.049, 9.017, 5.999], [6.829, 1.693, 9.615], [10.226, 0.905, 8.181], [7.033, 6.576, 9.568], [4.352, 7.884, 7.451], [3.193, 3.701, 6.107], [1.258, 6.449, 8.861], [9.655, 8.872, 11.072], [0.735, 9.336, 5.142], [2.944, 8.496, 9.654], [2.612, 1.607, 13.167], [9.304, 1.963, 7.347], [6.841, 1.428, 11.255], [8.743, 6.346, 7.532], [9.842, 10.011, 7.454], [6.424, 5.38, 14.188], [4.4, 3.028, 5.194], [8.239, 8.755, 10.279], [3.531, 5.275, 6.588], [4.987, 3.554, 9.57], [3.096, 3.343, 11.377], [7.236, 1.981, 5.443], [2.794, 10.474, 6.106], [9.833, 9.723, 5.854], [7.792, 6.409, 5.004], [2.236, 4.994, 14.481], [8.348, 1.938, 11.734], [3.943, 6.858, 6.214], [9.785, 1.141, 9.675], [7.516, 4.09, 8.627], [9.557, 0.474, 19.494], [2.828, 7.73, 5.401], [3.059, 2.506, 7.23], [2.815, 0.906, 7.459], [6.56, 10.433, 11.677], [4.658, 5.267, 16.557], [9.521, 3.129, 15.104], [8.902, 5.235, 13.678], [10.222, 8.1, 15.038], [1.077, 5.614, 23.14], [4.455, 7.869, 17.651], [8.897, 7.169, 13.781], [2.748, 8.86, 18.089], [2.828, 8.278, 22.035], [8.075, 5.614, 23.14], [10.912, 2.201, 17.534], [4.227, 10.232, 18.605], [8.077, 6.867, 21.556], [6.508, 9.941, 16.201], [9.826, 8.278, 22.038], [6.333, 8.271, 19.922], [8.074, 4.143, 21.752], [6.323, 3.027, 22.042], [1.075, 9.393, 21.752], [9.824, 4.466, 23.567], [8.077, 0.362, 23.146], [8.074, 1.616, 21.564], [10.029, 10.108, 16.655], [1.076, 0.361, 23.146], [6.33, 9.715, 23.567], [2.826, 4.464, 23.569], [3.261, 4.023, 17.618], [2.878, 7.76, 19.798], [8.078, 9.395, 21.748], [1.453, 10.32, 18.78], [7.974, 6.682, 19.433], [6.338, 2.752, 19.954], [6.321, 1.659, 23.518], [8.481, 0.658, 15.137], [2.824, 6.907, 23.507], [0.875, 1.696, 19.398], [6.326, 6.91, 23.509], [4.574, 5.614, 23.138], [4.767, 1.569, 19.376], [4.572, 4.141, 21.749], [9.824, 9.713, 23.57], [9.827, 1.657, 23.518], [6.263, 1.538, 16.357], [1.705, 4.953, 18.475], [6.053, 9.156, 18.152], [2.823, 1.654, 23.52], [10.102, 9.341, 18.548], [6.323, 4.469, 23.564], [4.882, 6.546, 19.448], [8.212, 8.852, 17.797], [4.124, 4.859, 19.128], [2.824, 3.024, 22.044], [1.075, 6.866, 21.554], [4.576, 6.867, 21.554], [2.828, 9.712, 23.565], [5.246, 7.511, 14.535], [9.828, 6.908, 23.512], [3.753, 5.117, 13.909], [6.59, 6.899, 17.826], [1.076, 1.614, 21.562], [2.831, 2.417, 19.482], [6.381, 7.583, 11.92], [9.824, 3.026, 22.043], [0.814, 6.36, 19.385], [4.573, 1.615, 21.562], [6.328, 8.278, 22.035], [9.728, 8.0, 19.973], [4.578, 0.362, 23.145], [4.58, 9.394, 21.751], [0.942, 7.805, 17.958], [8.102, 1.932, 19.346], [1.076, 4.141, 21.752], [8.026, 2.056, 17.302], [1.141, 1.041, 15.143], [8.408, 9.347, 15.808], [7.987, 9.051, 13.821], [7.807, 7.412, 15.569], [2.812, 0.264, 14.511], [6.61, 2.649, 14.787], [5.362, 4.88, 11.691], [1.705, 6.566, 14.561], [9.809, 2.919, 19.95], [2.809, 8.763, 11.904], [7.884, 4.074, 14.819], [6.031, 9.299, 13.313], [6.558, 0.523, 18.812], [4.034, 9.859, 13.149], [7.481, 4.888, 16.407], [2.242, 4.231, 15.869], [9.541, 5.6, 19.067], [6.513, 5.583, 20.023], [6.071, 6.309, 16.035], [4.846, 2.454, 17.532], [3.632, 6.995, 11.985], [4.978, 6.179, 13.005], [2.299, 9.02, 15.835], [4.222, 0.802, 15.491], [10.054, 1.565, 16.004]]}, "run_times": ["melt and quench of 2 cells with the learned potential PET-MAD, 64 runs (170 atoms): 2,376 to 5,275 s each on 4 vCPUs (AMD EPYC, Intel Xeon).", "r²SCAN relaxation, 128 runs (170 atoms): 103 to 959 s each on 16 vCPUs (AMD EPYC, Intel Xeon).", "HSE06 single point, 4 runs (170 atoms): 453 to 756 s each on 16 vCPUs (AMD EPYC, Intel Xeon)."]}